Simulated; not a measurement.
{"formula": "Ca2P2S6", "space_group": "P2_1/c", "property": "point defect", "of": {"defect": "As on S's site", "site": ["S", "4e", 0.2748, 0.6933, 0.9531]}, "method": {"name": "r²SCAN supercell at one k-point, searched from several starting structures in PBEsol, corrected for its size, and set against HSE06's band edges", "program": "VASP 6.6.1, with our DFT code for the band edges and the permittivity, and pydefect 0.10.1 for the correction", "known_error": "Twenty-four acceptors' levels were 0.26 eV from measured ones on average, and mostly too deep; formation energies were 0.5 eV off for Schottky and Frenkel pairs, nearly all in halides, and a like calculation of neutral oxygen vacancies was 0.8 eV off."}, "notes": ["The remaining notes are on the crystal's structure and ground state.", "The gap in r²SCAN is typically 20 to 30% too narrow, by our tests."], "caution": "Some of these results are doubtful; see the notes after them.", "values": {"host_band_gap_eV": 4.22, "stable_charges": [3, 2, 1, 0, -1], "transition_levels": [{"charges": "+3/+2", "above_valence_band_eV": 0.43, "below_conduction_band_eV": 3.79}, {"charges": "+2/+1", "above_valence_band_eV": 0.58, "below_conduction_band_eV": 3.64}, {"charges": "+1/0", "above_valence_band_eV": 1.46, "below_conduction_band_eV": 2.76}, {"charges": "0/-1", "above_valence_band_eV": 1.83, "below_conduction_band_eV": 2.4}], "formation_energy_with_fermi_level_at_valence_band_top_eV": {"+3": -0.73, "+2": -0.3, "+1": 0.28, "0": 1.75, "-1": 3.57}, "formation_energy_with_fermi_level_in_mid_gap_eV": 1.46, "growth_for_these_energies": {"favours_the_defect": "most", "chemical_potentials_from_elements_at_0_K_eV": {"As": 0.0, "S": -0.66}, "in_equilibrium_with": ["elemental As", "elemental P", "solid CaS from the Materials Project"]}, "unpaired_electrons": {"+3": 0, "+2": 1, "+1": 0, "0": 1, "-1": 0}, "capture_of_a_carrier": {"charge_before": 0, "captures": "electron", "zero_phonon_line_eV": 2.4, "relaxation_energy_eV": 0.6, "mean_phonon_energy_meV": 34, "huang_rhys_factor": 17.5, "classical_barrier_to_nonradiative_capture_eV": 1.35, "emission_peak_if_radiative_eV": 1.8, "emission_width_at_300_K_eV": 0.44}}, "structure": {"cell": {"a": 6.575, "b": 7.316, "c": 11.135, "beta": 124.07}, "sites": [["Ca", "4e", 0.2134, 0.1193, 0.2525], ["P", "4e", 0.1351, 0.6087, 0.0659], ["S", "4e", 0.0797, 0.1937, 0.9324], ["S", "4e", 0.2748, 0.6933, 0.9531], ["S", "4e", 0.3832, 0.0067, 0.7592]], "relaxed_in": "r²SCAN", "starting_structure": "a calculated one from the Materials Project"}, "ground_state": {"method": "r²SCAN", "program": "our DFT code", "energy_above_hull_meV_per_atom": 0, "magnetic_order": "none"}, "notes_on_the_results": {"notes": ["Charges from +3 to −1 were calculated, in a supercell of 60 atoms whose images lie 9.8 Å apart. There, at one mean-value k-point, away from Γ, VASP relaxed 16 defect structures with PBEsol, and then, with r²SCAN, the best at each charge that the defect held. A relaxation stops, often at its first step in the second functional, once it is predicted to gain under 4 meV more in the first or 8 meV in the second, and that gain is counted. One that runs out of steps may have up to 50 meV left. The size correction (after Kumagai and Oba) uses a static permittivity of 8.8 to 11.6 by axis. Of three sites it is on the one that is lowest at a charge of −1, by 0.08 and 0.14 eV in PBEsol. Its other charges were started only there, and on another site its levels may differ.", "Aligned by the mean electrostatic potential, HSE06's valence-band top lies 0.41 eV below r²SCAN's, and its conduction-band bottom 0.27 eV above r²SCAN's, whose gap is 3.54 eV with the supercell's settings. Unless it is said below, a deep level stays put while those edges move, so its depth changes by that edge's shift.", "At a charge of −1, it has 1 P at 2.17 Å, where S had 1 P at 2.02 Å. At a charge of 0, with one unpaired electron and 69% of the atoms' spin on one As, it has 1 P at 2.24 Å, where S had 1 P at 2.02 Å, and lies 0.3 Å off the site. At a charge of +1, it has 1 P at 2.29 Å and 1 S at 2.40 Å, where S had 1 P at 2.02 Å, and lies 0.7 Å off the site, and one S atom has moved 0.8 Å towards the defect's site. At a charge of +2, with one unpaired electron and 52% of the atoms' spin on one As, it has 1 S at 2.32 Å and 1 P at 2.41 Å, where S had 1 P at 2.02 Å, and lies 0.8 Å off the site, and one S atom has moved 0.8 Å towards the defect's site. At a charge of +3, it has 3 S at 2.34 to 2.44 Å, where S had 1 P at 2.02 Å (of which 1 P is now 3.76 Å away), and lies 2.0 Å off the site.", "At a charge of 0 the defect can capture an electron from the conduction-band bottom, which frees 2.40 eV. The atoms then move, by 3.1 amu^½ Å in mass-weighted distance, and give 0.60 eV to phonons, so the emission peaks at 1.80 eV. Of that relaxation, 0.18 eV is the correction for the cell's size, mostly for the ions' polarisation beyond it. The motion and its forces are only those within the cell. By the forces that set off that motion, the phonons' mean energy is 34 meV, and so the Huang–Rhys factor is 18. That makes the band 0.34 eV wide at half its height in the cold, and 0.44 eV at 300 K. The two states' parabolas cross 1.3 eV up, which is the classical barrier to capture without light. Any error in HSE06's gap passes into these energies. Stiff modes rule the phonons' mean energy, so the Huang–Rhys factor is a lower bound. The electron is taken from its band's edge, though by this method it first traps itself in this crystal, by 0.61 eV, which would lower the zero-phonon line by as much. In our tests in GaN, this method's emission peaks were 0.15 to 0.9 eV too low.", "With the Fermi level less than 0.24 eV above the valence-band top, or less than 0.65 eV below the conduction-band bottom, its energy is below zero, so it would form until it had pushed the Fermi level back.", "The charge +2 is stable by only 0.07 eV, which is within this method's error, so it may not be stable at all. At a charge of +3 it has moved so far that it is really an interstitial beside a vacancy. Only the nearest neighbours are listed, so longer bonds may be left out. HSE06 often makes so wide a gap too narrow, by a few tenths of an eV or, in the widest, by over 2 eV, so levels may lie further from one edge or both than is given, and one just inside the true gap may be missed. The edges' error also passes into the formation energies of charged states, and of those with a shallow or localised carrier."]}, "run_times": {"this_property": ["Our DFT code, r²SCAN single point (20 atoms, 24 k-points): 10 s on 4 vCPUs (AMD EPYC).", "Our DFT code, HSE06 single point with band energies (20 atoms, 12 k-points, bands at 3 k-points): 85 s on 16 vCPUs (AMD EPYC).", "Our DFT code, r²SCAN single point with band energies (20 atoms, 54 k-points, bands at 4 k-points): 8 s on 16 vCPUs (AMD EPYC).", "Our DFT code, r²SCAN DFPT Γ-point phonons, permittivity and Born charges with their ground state (20 atoms, 24 k-points, further k-points of its own for the field's response): 45 s on 16 vCPUs (AMD EPYC).", "pydefect, finite-size charge corrections, 19 runs: 2 to 3 s each on 4 vCPUs (Intel Xeon), summing to 39 s.", "Its runs, timed or not, include those on the perfect crystal, and any on an element, but not those behind its hull of competing phases."]}}